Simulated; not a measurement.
{"formula": "Y9Mg4Ir", "space_group": "P6_3/mmc", "property": "electric field gradients and quadrupole couplings", "method": {"name": "r²SCAN", "program": "dft", "known_error": "These runs use the DFT code's usual PAW data, as the ground state did."}, "notes": ["The gradients are for atoms at rest. Vzz is the tensor's principal value of largest size. A coupling is the size of eQVzz/h, for the isotope's tabulated quadrupole moment Q (Stone, IAEA, INDC(NDS)-0833, 2021). A site's number counts its element's sites in the structure's order.", "Spin–orbit coupling is left out, which can move the gradients at and beside Ir. In our tests it moved some heavy elements' by next to nothing, and Bi's in Bi₂Se₃ by over half.", "The gradients are those of the magnetic state, whose order, uneven filling of the orbitals or slight distortion can give a site a gradient or an asymmetry that the structure's symmetry forbids. Where it makes a site's atoms differ, the largest is given. An NQR line leaves out the hyperfine field of that order, which would split it."], "caution": "Some of these results are doubtful; see the notes after them.", "values": {"sites": {"Y1": {"Vzz_1e21_V_per_m2": -1.07, "asymmetry": 0.04}, "Y2": {"Vzz_1e21_V_per_m2": -4.75, "asymmetry": 0.43}, "Mg1": {"Vzz_1e21_V_per_m2": -0.24, "asymmetry": 0.0, "isotope": "25Mg", "quadrupole_coupling_size_MHz": 1.17, "highest_NQR_line_MHz": 0.35}, "Mg2": {"Vzz_1e21_V_per_m2": -0.12, "asymmetry": 0.04, "isotope": "25Mg", "quadrupole_coupling_size_MHz": 0.595, "highest_NQR_line_MHz": 0.178}, "Ir": {"Vzz_1e21_V_per_m2": 40.3, "asymmetry": 0.0, "Vzz_axis": "along c", "isotope": "191Ir", "quadrupole_coupling_size_MHz": 796, "highest_NQR_line_MHz": 398}}}, "structure": {"cell": {"a": 9.748, "c": 9.78}, "sites": [["Y", "6h", 0.5421, 0.0842, 0.25], ["Y", "12k", 0.2093, 0.4186, 0.06], ["Mg", "2a", 0, 0, 0], ["Mg", "6h", 0.8928, 0.7856, 0.25], ["Ir", "2c", "1/3", "2/3", 0.25]], "relaxed_in": "r²SCAN", "starting_structure": "a guess, made by putting other elements into another crystal's structure, and relaxing or resizing it with learned potentials"}, "ground_state": {"method": "r²SCAN", "program": "dft", "energy_above_hull_meV_per_atom": 0, "magnetic_order": "ferromagnetic", "kind_of_order_is_decided_in_this_method": false}, "notes_on_the_results": {"notes": ["By Löwdin's projections in the DFT code, Ir's d orbitals hold 8.14 electrons, and dxy + dx²−y² − (dxz + dyz)/2 − dz² is −0.01, with z along the axis of Vzz. These counts move charge from anions to cations, so they compare only between sites with like neighbours, and to about 0.03 electron. A positive imbalance makes Vzz more positive, but uneven p orbitals, which aren't counted, often outweigh it.", "The gradient at Ir is less sure than the known error says.", "At Y1, Y2, Mg1 and Mg2, a coarser mesh of k-points may change the gradient by up to a quarter, or by 0.04 × 10²¹ V/m² where it is small.", "The remaining notes are on the crystal's structure and ground state.", "The magnetic order is undecided, since the lowest states are too close to rank with confidence. DFT often gives a metal weak moments that the real one lacks, so this one's may not be real."]}, "run_times": {"this_property": ["r²SCAN single point with electric field gradients (28 atoms, 162 k-points, spin-polarised): 91 s on 16 vCPUs (Intel Xeon).", "r²SCAN single point with electric field gradients on a coarser k-mesh as a check (28 atoms, 5×5×5 k-mesh, spin-polarised): 6.2 min on 4 vCPUs (Intel Xeon).", "r²SCAN single point (28 atoms, 5×5×5 k-mesh, spin-polarised): 92 s on 16 vCPUs (Intel Xeon).", "Together these used 74 vCPU-minutes."]}}